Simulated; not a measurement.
{"formula": "LiSrBO3", "space_group": "P2_1/c", "property": "relaxed structure and ground state", "method": {"name": "BLYP", "program": "dft", "in_general": "The crystal is relaxed with density functional theory in a plane-wave PAW code, using BLYP, a GGA functional, with spin. DFT starts from a learned potential's guess (PET-MAD or PET-OMat) where that lies near the starting structure, and from the starting structure too where the guess goes far. A few collinear magnetic orders are tried wherever a moment survives, and the relaxation keeps the starting symmetry unless such an order lowers it. All this is at 0 K, for perfectly ordered crystals, without zero-point energy, spin–orbit coupling, a Hubbard U or long-range dispersion forces."}, "structure": {"cell": {"a": 6.771, "b": 6.704, "c": 7.986, "beta": 124.23}, "sites": [["Li", "4e", 0.0883, 0.0975, 0.1876], ["Sr", "4e", 0.3378, 0.618, 0.1267], ["B", "4e", 0.2379, 0.1275, 0.9269], ["O", "4e", 0.0659, 0.0997, 0.7199], ["O", "4e", 0.2517, 0.5088, 0.5648], ["O", "4e", 0.3899, 0.2092, 0.4927]], "relaxed_in": "BLYP", "starting_structure": "a measured one from the Crystallography Open Database", "before_relaxation": {"space_group": "P2_1/c", "cell": {"a": 6.48, "b": 6.68, "c": 7.702, "beta": 123.11}, "sites": [["Li", "4e", 0.0928, 0.0914, 0.193], ["Sr", "4e", 0.3344, 0.6238, 0.1324], ["B", "4e", 0.2384, 0.1326, 0.927], ["O", "4e", 0.0618, 0.1105, 0.7178], ["O", "4e", 0.2596, 0.5103, 0.5633], ["O", "4e", 0.3867, 0.2007, 0.494]]}}, "values": {"volume_Å3_per_atom": 12.49, "density_g_per_cm3": 3.4, "formation_energy_eV_per_atom": -2.807, "band_gap_eV": 4.42, "least_direct_gap_eV": 4.62, "magnetic_order": "none"}, "measured": ["Measured at an unlisted temperature: a = 6.480 Å, b = 6.680 Å, c = 7.702 Å and β = 123.11° (Cheng et al., Chemistry of Materials 13, 1841, 2001; COD 4001744). The relaxed volume is 7.3% larger. In the measured cell, the relaxed fractional coordinates put every atom within 0.08 Å of its measured place."], "notes_on_the_results": {"notes": ["Relaxed LiSrBO₃: space group P2_1/c, 24 atoms in the primitive cell, 12.49 Å³ per atom, 3.40 g/cm³", "Neighbours: Li has 5 O at 1.98 to 2.25 Å. Sr has 7 O at 2.55 to 2.77 Å. B has 3 O (2 at 1.39 and 1 at 1.40 Å). O1 has 1 B at 1.40 Å, 2 Li at 2.06 Å and 2 Sr at 2.58 and 2.76 Å. O2 has 1 B at 1.39 Å, 2 Li at 1.98 and 2.12 Å and 2 Sr at 2.55 and 2.61 Å. O3 has 1 B at 1.39 Å, 1 Li at 2.25 Å and 3 Sr (1 at 2.55, 1 at 2.58 and 1 at 2.77 Å). The shortest Li–B distance is 2.39 Å, Li–Li 2.84 Å, Sr–B 3.07 Å, Li–Sr 3.18 Å and Sr–Sr 3.88 Å.", "Formation energy: −2.807 eV per atom, from bcc Li (space group Im-3m), fcc Sr (space group Fm-3m), α-rhombohedral B (space group R-3m) and O₂ molecules.", "Magnetism: no moments survive from a start with parallel spins.", "Band gap (BLYP): 4.42 eV, indirect, from the zone-boundary point k = (0.5, 0, 0) to Γ. The least direct gap is 4.62 eV, at a point near k = (0.02, 0, 0.07). Here k is in the reciprocal axes of the conventional cell."]}, "run_times": {"this_calculation": ["The learned potential PET-MAD, first guess at the structure, which DFT may not use (24 atoms): 10 s on 4 vCPUs (Intel Xeon).", "BLYP single point (24 atoms, 36 k-points, spin-polarised): 11 s on 4 vCPUs (AMD EPYC).", "BLYP single point (24 atoms, 150 k-points): 5 s on 16 vCPUs (AMD EPYC).", "BLYP relaxation (24 atoms, 36 k-points, 8 steps): 6 s on 16 vCPUs (AMD EPYC).", "BLYP single point with band energies (24 atoms, 36 k-points, bands at 85 k-points): 7 s on 16 vCPUs (AMD EPYC).", "BLYP single point with band energies, 2 runs (24 atoms, 36 k-points, bands at 10 k-points): 7 s each on 4 vCPUs (AMD EPYC).", "Together these used 7.1 vCPU-minutes."]}}